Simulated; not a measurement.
{"material": "amorphous SiO₂/largely crystalline HfO₂ with an oxide layer of 75% Mg and 25% W", "family": "dipole layers between amorphous silica and largely crystalline hafnia", "design": {"dopant": "Mg", "codopant": "W", "share": 25}, "added_cations_1e14_per_cm2": {"Mg": 5.44, "W": 1.81}, "method": "Learned potentials made this structure. NEP89 quenched the two films, and PET-MAD relaxed them, and then, with every mass set to 25 u, melted the middle of the stack at 5000 K, held it at 3200 K for 4.5 ps, cooled it to 1400 K in 9 ps and then to 100 K, and relaxed it. r²SCAN at 500 eV (PAW, Γ point, dipole correction) then relaxed it for up to 12 steps, towards 0.12 eV/Å. Atoms tagged 0 stayed where the potentials put them, and those tagged 2 moved as one body. The undoped stacks' and crystalline oxides' values were calculated beforehand in the DFT code, with the same PAW files. A threshold shift is the vacuum step of a blank, which is the same stack with a layer of HfO₂, less this stack's.", "check_against_measurements": "This method missed its check: for six elements, differences between mean shifts were 0.32 V off, where 0.25 was allowed and predicting no change gives 0.44. That supports a large change's direction, and not its size. The other quantities are unchecked. No measured shift was compared for W.", "limits": "There is no silicon channel, gate metal or fixed charge, and the layer was put at the interface by hand. The potentials have no explicit long-range electrostatics. PET-MAD's energies favour large dipoles more than r²SCAN's do, so it probably exaggerates differences between layers. The slab's free faces can set its gap. The melt's height is fixed by an assumed volume for each oxide, which the added thickness mostly repeats.", "note": "This is one small glass. Its step scatters from glass to glass by 0.6 to 1.2 V, depending on the layer, so only the mean of many is a prediction. A state's shares are as the DFT code divides it among the atoms, and another division would give other shares.", "zero_of_the_shifts": "The blank only adds HfO₂ to HfO₂, which should shift nothing, yet its vacuum step lies 0.26 ± 0.05 V from that of the stack with no layer, for an unknown cause. So the zero of these shifts is unsure by about that much, and those from the blank were mostly more negative than the measured ones. This layer's mean shift is negative from the blank and positive from the stack with no layer, so the calculation doesn't show which way it moves a threshold.", "threshold_shift_of_all_cells_V": {"mean": -0.252, "standard_error": 0.067, "cells": 127, "mean_from_the_stack_with_no_layer": 0.016}, "r2SCAN": {"vacuum_step_hafnia_less_silica_eV": -1.079, "slab_gap_eV": 3.176, "highest_filled_state_shares": {"Si": 0.0, "O": 0.95, "Hf": 0.05, "W": 0.0, "Mg": 0.0}, "lowest_empty_state_shares": {"Si": 0.0, "O": 0.38, "Hf": 0.05, "W": 0.56, "Mg": 0.0}, "threshold_shift_V": -0.448, "largest_force_left_eV_per_angstrom": 0.085, "dopants": {"Mg": {"effective_coordination_number": 4.38, "oxygen_bond_angstrom": 2.032, "share_of_its_oxygens_on_Si": 0.65, "share_of_its_oxygens_on_Hf": 0.24}, "W": {"effective_coordination_number": 4.04, "oxygen_bond_angstrom": 1.804, "share_of_its_oxygens_on_Si": 0.11, "share_of_its_oxygens_on_Hf": 0.56}}, "Si_O_Si_bridges": 42, "oxygens_on_one_Si": 12, "O_O_bonds": 0}, "structure_from_the_learned_potentials": {"cell_angstrom": [10.5, 10.5, 29.0], "elements": "Si O O O O O O O O O Si O Si O O Si Si Si O O O O Si O O O O O Si O O Si O O O Si Si O O O O O O O O Si O Si O O Si Si Si O Si Si Si Si O O Si O O Si O O O Si O O Si O O O Hf Hf Hf O O Hf Hf O O O O Hf O O O Hf O O Hf O O O Hf O O Hf Hf Hf O Hf O O O O Hf O Hf O O O Hf Hf O O O O Hf O Hf O Hf O O O O Hf O O O O O O O Hf O O O O Hf Hf W O Mg O O Mg O O O O Mg W Mg O O O Mg Mg O O", "tags": "10111111100010110000100100100100111111000100100010111111100011001100011121121111111122221112121212122121122122222111212221212212122211211121122211111111111111111111", "positions_angstrom": [[6.71, 4.196, 11.538], [1.604, 3.578, 8.663], [9.153, 1.519, 9.664], [10.345, 3.623, 10.631], [7.45, 5.556, 12.046], [8.086, 9.676, 9.842], [7.373, 0.246, 12.178], [5.81, 4.6, 10.241], [5.584, 9.417, 10.627], [5.848, 6.997, 9.025], [1.526, 3.075, 7.129], [8.261, 9.441, 5.398], [7.879, 3.901, 15.632], [1.726, 1.472, 7.064], [9.808, 6.87, 11.919], [0.43, 8.035, 11.758], [8.939, 3.014, 6.044], [4.393, 4.19, 7.071], [9.164, 0.213, 7.521], [5.529, 4.785, 6.013], [4.008, 1.007, 10.329], [5.599, 0.946, 6.227], [9.341, 0.075, 5.904], [0.161, 9.269, 12.741], [7.541, 5.536, 7.583], [2.897, 3.779, 6.466], [3.739, 3.128, 14.482], [0.413, 10.182, 5.642], [8.28, 0.438, 8.842], [1.894, 7.428, 12.132], [4.138, 5.215, 8.304], [7.196, 8.347, 6.03], [1.695, 5.402, 10.54], [7.547, 8.169, 11.871], [1.413, 0.572, 10.038], [9.302, 2.439, 10.974], [1.555, 9.519, 9.5], [5.793, 3.36, 12.574], [1.435, 9.415, 7.882], [3.192, 10.084, 5.994], [8.231, 4.339, 5.341], [9.773, 1.724, 12.328], [5.116, 2.912, 7.767], [6.744, 0.899, 8.557], [8.341, 6.678, 9.796], [7.1, 5.345, 6.023], [7.702, 2.66, 7.068], [7.386, 6.855, 8.526], [3.035, 9.074, 10.019], [7.171, 6.848, 5.343], [1.353, 3.889, 10.196], [4.922, 5.8, 9.596], [2.544, 1.251, 11.009], [7.844, 3.106, 11.182], [4.357, 10.005, 9.809], [8.274, 6.795, 11.416], [7.098, 9.558, 11.148], [1.708, 10.411, 6.625], [7.702, 8.119, 7.56], [9.097, 1.572, 5.253], [5.028, 2.716, 15.382], [2.983, 5.125, 12.857], [4.488, 10.1, 8.223], [6.295, 1.896, 7.365], [0.478, 8.551, 10.201], [2.577, 0.861, 12.522], [5.653, 8.899, 6.048], [4.717, 10.113, 6.614], [10.487, 3.394, 6.555], [2.424, 2.923, 11.026], [2.671, 6.113, 11.626], [4.017, 6.416, 10.774], [4.612, 5.954, 23.747], [0.994, 6.076, 20.092], [5.048, 6.044, 18.418], [6.05, 9.458, 22.22], [2.109, 1.852, 15.791], [0.383, 4.25, 18.096], [1.467, 1.44, 17.694], [7.862, 0.681, 16.444], [2.256, 7.658, 19.629], [3.368, 0.341, 15.047], [4.159, 2.435, 16.737], [6.172, 5.999, 20.091], [2.17, 5.956, 23.696], [0.8, 2.457, 22.215], [9.862, 9.456, 23.747], [4.936, 0.707, 21.929], [3.478, 6.1, 16.006], [4.977, 2.17, 18.614], [9.263, 7.757, 18.269], [10.184, 7.707, 21.932], [5.461, 9.372, 18.213], [4.937, 7.706, 21.934], [3.994, 0.248, 18.878], [10.186, 4.207, 21.931], [10.002, 2.259, 18.2], [2.17, 2.457, 23.688], [4.174, 8.763, 16.439], [8.716, 4.205, 23.324], [6.053, 2.456, 22.225], [7.35, 4.04, 19.696], [9.862, 5.956, 23.747], [7.723, 7.53, 19.503], [3.144, 5.571, 18.842], [4.936, 4.205, 21.933], [2.212, 0.704, 21.733], [8.5, 0.816, 14.6], [0.801, 5.957, 22.221], [2.17, 9.46, 23.694], [3.464, 4.204, 23.321], [7.421, 2.459, 23.703], [7.464, 4.202, 21.74], [6.276, 0.829, 17.836], [1.828, 4.23, 19.571], [9.746, 5.962, 17.551], [7.464, 0.712, 21.74], [0.806, 2.36, 20.026], [7.463, 7.706, 21.739], [4.611, 9.456, 23.744], [3.464, 0.705, 23.319], [6.088, 2.504, 20.194], [6.05, 5.955, 22.223], [5.811, 4.159, 18.252], [3.465, 7.705, 23.322], [7.42, 9.46, 23.694], [6.555, 9.202, 19.863], [2.214, 4.208, 21.735], [1.403, 9.477, 20.03], [8.715, 7.706, 23.323], [9.864, 2.455, 23.744], [10.184, 0.706, 21.929], [5.79, 1.32, 14.882], [8.718, 2.711, 19.529], [4.611, 2.454, 23.747], [5.028, 9.033, 13.682], [3.246, 2.713, 19.503], [2.188, 0.818, 19.548], [7.421, 5.957, 23.696], [9.334, 0.472, 17.652], [8.552, 5.571, 19.173], [2.213, 7.706, 21.738], [0.801, 9.456, 22.219], [8.716, 0.706, 23.323], [2.272, 7.454, 16.145], [8.42, 2.742, 16.724], [10.084, 2.359, 14.224], [0.785, 6.418, 16.099], [0.766, 0.856, 14.837], [9.18, 10.449, 13.01], [6.422, 7.451, 17.908], [1.125, 3.447, 15.162], [4.161, 7.905, 19.102], [8.414, 5.297, 16.265], [7.208, 1.926, 13.303], [4.93, 9.89, 15.141], [2.519, 4.747, 14.73], [1.823, 8.219, 17.715], [6.221, 3.797, 15.575], [6.53, 9.579, 16.137], [3.838, 3.333, 12.535], [1.729, 10.101, 13.702], [2.098, 8.416, 14.706], [8.41, 3.464, 14.193]]}, "structure_after_r2SCAN": {"cell_angstrom": [10.5, 10.5, 29.0], "elements": "Si O O O O O O O O O Si O Si O O Si Si Si O O O O Si O O O O O Si O O Si O O O Si Si O O O O O O O O Si O Si O O Si Si Si O Si Si Si Si O O Si O O Si O O O Si O O Si O O O Hf Hf Hf O O Hf Hf O O O O Hf O O O Hf O O Hf O O O Hf O O Hf Hf Hf O Hf O O O O Hf O Hf O O O Hf Hf O O O O Hf O Hf O Hf O O O O Hf O O O O O O O Hf O O O O Hf Hf W O Mg O O Mg O O O O Mg W Mg O O O Mg Mg O O", "tags": "10111111100010110000100100100100111111000100100010111111100011001100011121121111111122221112121212122121122122222111212221212212122211211121122211111111111111111111", "positions_angstrom": [[6.655, 4.204, 11.558], [1.604, 3.578, 8.663], [9.126, 1.525, 9.688], [10.289, 3.638, 10.616], [7.429, 5.553, 12.054], [8.076, 9.684, 9.853], [7.364, 0.245, 12.218], [5.785, 4.612, 10.248], [5.567, 9.47, 10.645], [5.848, 6.997, 9.025], [1.526, 3.075, 7.129], [8.261, 9.441, 5.398], [7.649, 3.969, 15.722], [1.726, 1.472, 7.064], [9.77, 6.911, 11.956], [0.403, 8.067, 11.773], [8.939, 3.014, 6.044], [4.393, 4.19, 7.071], [9.164, 0.213, 7.521], [5.529, 4.785, 6.013], [3.958, 1.028, 10.306], [5.599, 0.946, 6.227], [9.341, 0.075, 5.904], [0.134, 9.34, 12.711], [7.541, 5.536, 7.583], [2.897, 3.779, 6.466], [3.598, 3.15, 14.511], [0.413, 10.182, 5.642], [8.28, 0.438, 8.842], [1.86, 7.437, 12.156], [4.138, 5.215, 8.304], [7.196, 8.347, 6.03], [1.638, 5.418, 10.531], [7.483, 8.161, 11.858], [1.371, 0.554, 10.06], [9.247, 2.459, 10.995], [1.54, 9.508, 9.504], [5.72, 3.376, 12.588], [1.435, 9.415, 7.882], [3.192, 10.084, 5.994], [8.231, 4.339, 5.341], [9.694, 1.8, 12.39], [5.116, 2.912, 7.767], [6.744, 0.899, 8.557], [8.335, 6.675, 9.804], [7.1, 5.345, 6.023], [7.702, 2.66, 7.068], [7.386, 6.855, 8.526], [3.026, 9.084, 10.022], [7.171, 6.848, 5.343], [1.301, 3.901, 10.187], [4.905, 5.811, 9.598], [2.502, 1.261, 11.004], [7.779, 3.105, 11.199], [4.339, 10.026, 9.808], [8.245, 6.802, 11.425], [7.088, 9.577, 11.161], [1.708, 10.411, 6.625], [7.702, 8.119, 7.56], [9.097, 1.572, 5.253], [4.827, 2.754, 15.483], [2.908, 5.11, 12.839], [4.488, 10.1, 8.223], [6.295, 1.896, 7.365], [0.468, 8.529, 10.198], [2.578, 0.917, 12.536], [5.653, 8.899, 6.048], [4.717, 10.113, 6.614], [10.487, 3.394, 6.555], [2.354, 2.928, 11.022], [2.624, 6.12, 11.618], [3.973, 6.416, 10.764], [4.296, 6.032, 23.892], [0.678, 6.151, 20.239], [4.732, 6.136, 18.576], [5.735, 9.535, 22.366], [1.882, 1.913, 15.905], [0.062, 4.33, 18.227], [1.165, 1.511, 17.79], [7.585, 0.743, 16.504], [1.94, 7.739, 19.766], [3.179, 0.417, 15.166], [3.912, 2.53, 16.824], [5.845, 6.072, 20.244], [1.854, 6.034, 23.841], [0.484, 2.534, 22.361], [9.547, 9.534, 23.892], [4.62, 0.785, 22.075], [3.112, 6.162, 16.056], [4.664, 2.246, 18.737], [8.968, 7.839, 18.452], [9.869, 7.784, 22.078], [5.149, 9.456, 18.394], [4.621, 7.783, 22.079], [3.681, 0.337, 19.029], [9.87, 4.285, 22.076], [9.684, 2.333, 18.321], [1.854, 2.534, 23.834], [3.921, 8.807, 16.574], [8.401, 4.282, 23.47], [5.738, 2.534, 22.371], [7.017, 4.122, 19.841], [9.547, 6.033, 23.892], [7.419, 7.609, 19.658], [2.819, 5.664, 18.971], [4.62, 4.283, 22.078], [1.896, 0.782, 21.879], [8.33, 0.868, 14.693], [0.486, 6.035, 22.366], [1.854, 9.538, 23.839], [3.148, 4.282, 23.467], [7.105, 2.537, 23.848], [7.148, 4.279, 21.885], [5.947, 0.884, 17.923], [1.509, 4.31, 19.704], [9.43, 6.044, 17.702], [7.148, 0.789, 21.886], [0.481, 2.433, 20.153], [7.147, 7.784, 21.884], [4.295, 9.533, 23.89], [3.148, 0.782, 23.464], [5.758, 2.578, 20.328], [5.735, 6.033, 22.368], [5.497, 4.247, 18.388], [3.149, 7.782, 23.468], [7.105, 9.537, 23.839], [6.241, 9.291, 20.022], [1.898, 4.285, 21.88], [1.085, 9.558, 20.176], [8.4, 7.783, 23.468], [9.549, 2.532, 23.89], [9.869, 0.783, 22.074], [5.617, 1.36, 15.037], [8.388, 2.809, 19.63], [4.296, 2.531, 23.893], [4.787, 9.053, 13.82], [2.922, 2.797, 19.603], [1.861, 0.896, 19.667], [7.105, 6.035, 23.841], [9.014, 0.551, 17.767], [8.214, 5.653, 19.308], [1.898, 7.783, 21.884], [0.485, 9.534, 22.364], [8.401, 0.783, 23.469], [1.937, 7.532, 16.263], [8.165, 2.805, 16.811], [9.931, 2.49, 14.277], [0.401, 6.586, 16.264], [0.604, 0.946, 14.831], [9.158, 10.516, 13.134], [6.114, 7.538, 18.071], [0.99, 3.539, 15.249], [3.858, 7.989, 19.29], [8.151, 5.366, 16.372], [7.091, 1.937, 13.344], [4.709, 9.904, 15.285], [2.426, 4.782, 14.715], [1.586, 8.326, 17.852], [5.996, 3.861, 15.668], [6.321, 9.602, 16.227], [3.751, 3.299, 12.565], [1.66, 10.204, 13.735], [1.801, 8.527, 14.842], [8.214, 3.525, 14.293]]}, "run_times": ["melt and quench of 2 cells with the learned potential PET-MAD, 64 runs (164 atoms): 1,999 to 5,488 s each on 4 vCPUs (AMD EPYC, Intel Xeon).", "r²SCAN relaxation, 128 runs (164 atoms): 104 to 896 s each on 16 vCPUs (AMD EPYC, Intel Xeon).", "HSE06 single point, 4 runs (164 atoms): 408 to 715 s each on 16 vCPUs (AMD EPYC, Intel Xeon)."]}